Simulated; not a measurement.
{"formula": "La2YInC", "space_group": "P4/mmm", "property": "relaxed structure and formation energy", "method": {"name": "r²SCAN", "program": "dft", "known_error": "On alloys and other crystals with few anions or none in our tests, it missed measured formation enthalpies by 0.05 eV per atom and volumes by 1.5% on average. Its competing phases and elements may have used any of our builds. Put on one zero, their energies agreed within 0.13 meV per atom in nine of ten, but about one magnetic run in fifty ended in another state."}, "notes": ["A learned potential took the relaxation's first steps, and DFT finished it. No distortion of lower symmetry was looked for, except any that an order of spins or orbitals brings, so the crystal may be unstable against one.", "The hull is built from a list of measured and predicted phases of these elements, in the same method. Most of those were relaxed by a learned potential and then loosely by DFT, which in a few left the potential's cell as it was.", "In our tests the cohesive energies of 22 transition metals missed by 0.4 eV per atom on average, and a compound carries its elements' errors in proportion.", "The states at the Fermi level are averaged over about 0.1 eV.", "Our list of phases has no other structure of this formula, so none was compared."], "values": {"formation_energy_eV_per_atom": -0.502, "energy_above_hull_meV_per_atom": 39, "cohesive_energy_eV_per_atom": 4.9, "band_gap_eV": 0.0, "states_at_fermi_level_per_eV_per_atom": 0.35, "unenhanced_sommerfeld_coefficient_mJ_per_K2_per_mol_of_atoms": 0.82, "density_g_per_cm3": 5.98, "volume_Å3_per_atom": 27.42, "magnetic_order": "none", "dimensions_of_bonding": 3, "is_polar": false, "nearest_neighbours_Å": {"Y–C": 2.49, "La–C": 2.63, "La–In": 3.62}, "neighbours": {"La": "2 C at 2.63 Å (180° apart), 4 Y at 3.62 Å, 4 In at 3.62 Å and 4 La at 3.71 Å", "Y": "2 C at 2.49 Å (180° apart), 8 La at 3.62 Å and 4 In at 3.71 Å", "In": "8 La at 3.62 Å and 4 Y at 3.71 Å [cuboctahedron]", "C": "2 Y at 2.49 Å and 4 La at 2.63 Å [CY₂La₄ octahedron]"}, "lowest_mixture_of_other_formulas": [{"formula": "La9In3C2", "space_group": "P-3m1", "share_of_atoms": 0.549, "formation_energy_eV_per_atom": -0.479, "structure_is_from": "Alexandria"}, {"formula": "Y3InC", "space_group": "Pm-3m", "share_of_atoms": 0.333, "formation_energy_eV_per_atom": -0.691, "structure_is_from": "the Materials Project"}, {"formula": "La4C7", "space_group": "P2_1/c", "share_of_atoms": 0.086, "formation_energy_eV_per_atom": -0.325, "structure_is_by_analogy": true}, {"formula": "LaIn", "space_group": "I4/mmm", "share_of_atoms": 0.031, "formation_energy_eV_per_atom": -0.66, "structure_is_from": "our own calculations"}], "energy_above_that_mixture_meV_per_atom": 39}, "structure": {"cell": {"a": 5.251, "c": 4.971}, "sites": [["La", "2e", 0, 0.5, 0.5], ["Y", "1a", 0, 0, 0], ["In", "1c", 0.5, 0.5, 0], ["C", "1b", 0, 0, 0.5]], "relaxed_in": "r²SCAN", "before_relaxation": {"source": "a calculated one from the Alexandria database", "space_group": "P4/mmm", "cell": {"a": 5.235, "c": 4.984}, "sites": [["La", "2e", 0, 0.5, 0.5], ["Y", "1a", 0, 0, 0], ["In", "1c", 0.5, 0.5, 0], ["C", "1b", 0, 0, 0.5]]}}, "notes_on_the_results": {"notes": ["The formation energy is relative to double hcp La, hcp Y (ferromagnetic in r²SCAN, unlike the real metal; the moments lower that metal by about 40 meV per Y atom), tetragonal In and graphite.", "No lower state came from starting with parallel spins."]}, "run_times": {"relaxation_and_ground_state": ["The learned potential PET-MAD, first guess at the structure, which DFT may not use (5 atoms): 9 s on 4 vCPUs (AMD EPYC).", "r²SCAN single point, 5 runs (5 atoms): from 5 s (250 k-points, light settings) to 9 s (250 k-points, spin-polarised, light settings) on 4 vCPUs (AMD EPYC), summing to 39 s.", "r²SCAN relaxation (5 atoms, 288 k-points, 4 steps): 14 s on 4 vCPUs (AMD EPYC).", "r²SCAN single point with band energies (5 atoms, 320 k-points, bands at 168 k-points): 11 s on 4 vCPUs (AMD EPYC).", "Together these used 4.9 vCPU-minutes."]}}